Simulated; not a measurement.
{"title": "Infrared bands before and after a step.", "sort": "elimination from an adsorbed fragment", "process": "epitaxy on Si from the vapour, or its doping, pretreatment or contamination", "equation": "SiH₂Cl* → SiH* + HCl(g)", "surface": "Each dangling bond bears H, except at the reacting site. The site is two bonded surface atoms (Ge and Ge), of which the first bears SiH₂Cl and the second H. In the equation, * marks a group on the surface.", "series": [{"what_changes": "the reaction", "here": "SiH₂Cl* → SiH* + HCl(g), at two bonded surface atoms (Ge–SiH₂Cl and Ge–H)"}, {"series": "elimination from an adsorbed fragment, as the face changes (reaction: SiH₂Cl* → SiH* + HCl(g); crystal: Si; cover of the other sites: H; site's atoms: Ge and Ge)", "what_changes": "the face"}, {"what_changes": "the site's atoms", "here": "at two bonded surface atoms (Ge–SiH₂Cl and Ge–H)"}], "method": {"structures": "The slab has 5 atomic layers, and was built at the bulk's r²SCAN+rVV10 lattice constants. Its lowest layer is held, as is the underside's ending of H. The top's reconstruction and cover were chosen, and weren't tested against others. A learned potential (or in a few steps a rule) proposed the step's product, and r²SCAN+rVV10 in our DFT code relaxed it and the surface before the step. Lower forms may exist. The periodic cell is 11.53 by 10.87 Å at 90°, with about 10 Å of vacuum along z. For this record each method relaxed all but the 24 held atoms again, in that same cell, by our quasi-Newton optimiser on VASP's forces, to 0.015 eV/Å unless a doubt says otherwise.", "dft": "Plane-wave PAW DFT in VASP 6.6.1, with a cutoff of 520 eV, a 2×2 mesh of k-points shifted from Γ by 0.5 and 0.5 of a step, Gaussian smearing of 0.02 eV, a dipole correction, and no spin unless a note says so. A value is r²SCAN+rVV10's unless it names another method.", "vibrations": "Each method's force constants are from central differences of its forces, at ±0.03 Å, or ±0.015 Å for an H on C, N, O, F or another H. Only the atoms whose positions are listed move: the added and the reacting groups, some other groups whose bond to H the step stretches, shortens or turns, and some of the atoms that hold them. The others are held in place, and atoms that a translation of the slab relates share their constants.", "bands": "A band gathers nearby modes with one assignment, and gives their summed intensity and their mean wavenumber, weighted by the intensities of r²SCAN+rVV10's modes. Another method's modes, and those with every moving H replaced by D, are matched by overlap, and left out where that is poor. Modes under 300 cm⁻¹ aren't given, nor the slab's own, nor most that are dark because like groups move out of phase. A band's coupling is the kinetic energy that the held neighbours would have as free masses, as a share of its own. It's stated from 4%, where the band is less sure, and the band is left out from 8%, or from 30% for a ligand's own motion. Some that are given still lie among the slab's own phonons, and would mix with them.", "assignments": "Our code makes the assignments, by each bond's share of the potential energy and the bends' kinetic energies. Shares are rough for bends, and for bonds in a ring or a bridge, so a name with a share under half is unsure too. “On” lists a group's bonded neighbours, and a dash says nothing of a bond's order. Symmetric and antisymmetric compare a bridge's bonds to like atoms, and otherwise the like bonds of the atom that is named first. A force constant is the Cartesian one between the bond's two atoms, along the bond, and not a valence one.", "intensities": "An intensity is the usual double-harmonic one, per mole of cells, for only the named directions of the field. The normal one is from the slope of the whole cell's dipole, so it includes the slab's screening, and is that for a field in the vacuum. That slope is found from the forces in fields of ±0.1 V/Å. The in-plane one sums both directions, from PBEsol's Born charges by perturbation theory, with no dipole correction. These are rough on so few k-points, and what their sum misses zero by is taken off the slab's own heavy atoms. ", "anharmonicity": "“With anharmonicity” is an estimate for stretches of H, which takes each bond as a Morse oscillator whose exponent is from DFT's forces at ±0.06 Å, with one exponent for all of a carbon's H. It's rough for hydrogen-bonded groups."}, "known_errors": ["Against 31 measured bands of groups on semiconductors, r²SCAN+rVV10's wavenumbers (with anharmonicity for stretches of H, and otherwise harmonic) are a median 0.6% off, or 12 cm⁻¹, with 12 too high. 30 are within 6%, and the worst is 7% off. Of 23 differences of 20 cm⁻¹ or more between like bands, 23 have the right sign, and their median error is 30%. That passed our marks, which were a median of 2.5%, nine in ten within 6%, four signs in five, and differences to 50%.", "Intensities weren't checked on surfaces. In 21 measured bands of 8 small gases, r²SCAN+rVV10's are a median 18% off, and lie between 0.7 and 1.6 times the measured ones, which are themselves unsure by 10 to 20%.", "On 10 structures, letting one more shell of atoms move moved the bands above 1200 cm⁻¹ by a median of under 0.1% (at most 0.9%), and moved or split the lower ones by a median 0.7% (at most 7.4%). The former's intensities of over 10 km/mol changed by a median of under 1% (at most 87%).", "On 10 structures, a cutoff of 800 eV with finer grids (or on a metal a finer k-mesh and semicore shells) moved the bands above 1200 cm⁻¹ by a median 0.4% (at most 0.9%), and moved or split the lower ones by a median 0.2% (at most 2.1%). The former's intensities of over 10 km/mol changed by a median 3% (at most 25%).", "Wavenumbers are unscaled, and are for this one structure at rest, with its periodic images moving in phase. Overtones, Fermi resonances, line widths, temperature, other conformers and sites, and coupling to groups that are held are all left out."], "before_the_step": {"moving_atoms": "GeSi₃H₄Cl", "modes_given": "14 of 27", "bands": [{"assignment": "Si–H stretch of SiH₂ on Cl and Ge", "at": "Si84", "modes": 2, "harmonic_per_cm": {"r²SCAN+rVV10": 2230, "rev-vdW-DF2": 2157, "PBEsol": 2150}, "range_per_cm": [2209, 2242], "with_anharmonicity_per_cm": 2153, "harmonic_with_D_per_cm": 1605, "bond_Å": {"r²SCAN+rVV10": 1.48, "rev-vdW-DF2": 1.493, "PBEsol": 1.497}, "force_constant_eV_per_Å2": 17.1}, {"assignment": "Si–H stretch of SiH on Ge and two Si", "at": "Si3", "modes": 1, "harmonic_per_cm": {"r²SCAN+rVV10": 2166, "rev-vdW-DF2": 2088, "PBEsol": 2098}, "with_anharmonicity_per_cm": 2087, "harmonic_with_D_per_cm": 1558, "bond_Å": {"r²SCAN+rVV10": 1.491, "rev-vdW-DF2": 1.505, "PBEsol": 1.506}, "force_constant_eV_per_Å2": 16.1}, {"assignment": "Si–H stretch of SiH on three Si", "at": "Si8", "modes": 1, "harmonic_per_cm": {"r²SCAN+rVV10": 2133, "rev-vdW-DF2": 2058, "PBEsol": 2052}, "with_anharmonicity_per_cm": 2053, "harmonic_with_D_per_cm": 1534, "bond_Å": {"r²SCAN+rVV10": 1.497, "rev-vdW-DF2": 1.51, "PBEsol": 1.513}, "force_constant_eV_per_Å2": 15.5}, {"assignment": "scissor of SiH₂ on Cl and Ge", "at": "Si84", "modes": 1, "harmonic_per_cm": {"r²SCAN+rVV10": 927, "rev-vdW-DF2": 892, "PBEsol": 865}, "harmonic_with_D_per_cm": 670}, {"assignment": "wag of SiH₂ on Cl and Ge", "at": "Si84", "modes": 1, "harmonic_per_cm": {"r²SCAN+rVV10": 802, "rev-vdW-DF2": 769, "PBEsol": 749}, "harmonic_with_D_per_cm": 598}, {"assignment": "twist of SiH₂ on Cl and Ge", "at": "Si84", "modes": 1, "harmonic_per_cm": {"r²SCAN+rVV10": 696, "rev-vdW-DF2": 666, "PBEsol": 652}, "harmonic_with_D_per_cm": 501, "normal_intensity_km_per_mol": {"r²SCAN+rVV10": 0.0, "rev-vdW-DF2": 0.0, "PBEsol": 0.0}}, {"assignment": "bend of SiH on three Si", "at": "Si8", "modes": 2, "harmonic_per_cm": {"r²SCAN+rVV10": 631, "rev-vdW-DF2": 607, "PBEsol": 591}, "range_per_cm": [619, 639], "harmonic_with_D_per_cm": 471, "normal_intensity_km_per_mol": {"r²SCAN+rVV10": 1.3, "rev-vdW-DF2": 1.3, "PBEsol": 1.3}}, {"assignment": "bend of SiH on Ge and two Si", "at": "Si3", "modes": 2, "harmonic_per_cm": {"r²SCAN+rVV10": 626, "rev-vdW-DF2": 604, "PBEsol": 588}, "range_per_cm": [623, 633], "harmonic_with_D_per_cm": 470, "normal_intensity_km_per_mol": {"r²SCAN+rVV10": 1.3, "rev-vdW-DF2": 1.3, "PBEsol": 0.8}}, {"assignment": "Si–Cl stretch of Cl on Si", "at": "Cl85", "modes": 1, "harmonic_per_cm": {"r²SCAN+rVV10": 531, "rev-vdW-DF2": 506, "PBEsol": 520}, "harmonic_with_D_per_cm": 520, "bond_Å": {"r²SCAN+rVV10": 2.065, "rev-vdW-DF2": 2.083, "PBEsol": 2.071}, "force_constant_eV_per_Å2": 14.3}, {"assignment": "rock of SiH₂ on Cl and Ge", "at": "Si84", "modes": 1, "harmonic_per_cm": {"r²SCAN+rVV10": 490, "rev-vdW-DF2": 466, "PBEsol": 452}, "harmonic_with_D_per_cm": 371, "normal_intensity_km_per_mol": {"r²SCAN+rVV10": 0.3, "rev-vdW-DF2": 0.3, "PBEsol": 0.3}, "in_plane_intensity_km_per_mol": {"PBEsol": 0.6}}, {"assignment": "Ge–Si stretch of SiH₂ on Cl and Ge", "at": "Si84", "coupling_percent": 5, "modes": 1, "harmonic_per_cm": {"r²SCAN+rVV10": 338, "rev-vdW-DF2": 324, "PBEsol": 329}, "harmonic_with_D_per_cm": 326, "normal_intensity_km_per_mol": {"r²SCAN+rVV10": 0.0, "rev-vdW-DF2": 0.0, "PBEsol": 0.1}, "in_plane_intensity_km_per_mol": {"PBEsol": 1.3}, "bond_Å": {"r²SCAN+rVV10": 2.39, "rev-vdW-DF2": 2.405, "PBEsol": 2.39}, "force_constant_eV_per_Å2": 8.1}], "agreement": "rev-vdW-DF2's wavenumbers lie a mean 4.0% below r²SCAN+rVV10's, and it agrees on the order of 17 of 17 pairs of bands 20 to 200 cm⁻¹ apart. PBEsol's wavenumbers lie a mean 5.0% below r²SCAN+rVV10's, and it agrees on the order of 17 of 17 pairs of bands 20 to 200 cm⁻¹ apart.", "positions_Å": "Si3 7.72 1.34 13.64; Ge5 5.79 2.74 13.69; Si8 3.84 6.81 13.62; H74 7.72 0.46 14.84; H78 3.81 5.91 14.82; Si84 5.59 3.75 15.85; Cl85 6.75 2.62 17.14; H86 6.04 5.15 15.98; H87 4.19 3.63 16.31"}, "after_the_step": {"moving_atoms": "GeSi₂H₃", "modes_given": "8 of 18", "bands": [{"assignment": "Si–H stretch of SiH on Ge and two Si", "at": "Si3", "modes": 1, "harmonic_per_cm": {"r²SCAN+rVV10": 2144, "rev-vdW-DF2": 2064, "PBEsol": 2079}, "with_anharmonicity_per_cm": 2064, "harmonic_with_D_per_cm": 1542, "bond_Å": {"r²SCAN+rVV10": 1.495, "rev-vdW-DF2": 1.509, "PBEsol": 1.509}, "force_constant_eV_per_Å2": 15.8}, {"assignment": "Si–H stretch of SiH on Ge", "at": "Si84", "modes": 1, "harmonic_per_cm": {"r²SCAN+rVV10": 2021, "rev-vdW-DF2": 1937, "PBEsol": 1933}, "with_anharmonicity_per_cm": 1942, "harmonic_with_D_per_cm": 1453, "bond_Å": {"r²SCAN+rVV10": 1.523, "rev-vdW-DF2": 1.539, "PBEsol": 1.544}, "force_constant_eV_per_Å2": 14.2}, {"assignment": "antisymmetric stretch of H on two Si", "at": "H78", "modes": 1, "harmonic_per_cm": {"r²SCAN+rVV10": 1597, "rev-vdW-DF2": 1553, "PBEsol": 1587}, "harmonic_with_D_per_cm": 1130}, {"assignment": "bend of H on two Si", "at": "H78", "share_percent": 75, "modes": 1, "harmonic_per_cm": {"r²SCAN+rVV10": 679, "rev-vdW-DF2": 647, "PBEsol": 677}, "harmonic_with_D_per_cm": 489}, {"assignment": "bend of SiH on Ge and two Si", "at": "Si3", "modes": 2, "harmonic_per_cm": {"r²SCAN+rVV10": 635, "rev-vdW-DF2": 610, "PBEsol": 596}, "range_per_cm": [624, 641], "harmonic_with_D_per_cm": 471, "normal_intensity_km_per_mol": {"r²SCAN+rVV10": 0.9, "rev-vdW-DF2": 1.8, "PBEsol": 0.6}}, {"assignment": "bend of SiH on Ge", "at": "Si84", "share_percent": 67, "mixed_with": "bend of H on two Si (18%)", "modes": 1, "harmonic_per_cm": {"r²SCAN+rVV10": 626, "rev-vdW-DF2": 597, "PBEsol": 589}, "harmonic_with_D_per_cm": 449}, {"assignment": "torsion of SiH on Ge", "at": "Si84", "share_percent": 48, "mixed_with": "bend of H on two Si (43%)", "modes": 1, "harmonic_per_cm": {"r²SCAN+rVV10": 526, "rev-vdW-DF2": 520, "PBEsol": 490}, "harmonic_with_D_per_cm": 382, "normal_intensity_km_per_mol": {"r²SCAN+rVV10": 1.7, "rev-vdW-DF2": 2.2, "PBEsol": 1.1}}], "strongest_left_out_for_their_coupling": ["bend of H on two Si"], "agreement": "rev-vdW-DF2's wavenumbers lie a mean 3.6% below r²SCAN+rVV10's, and it agrees on the order of 6 of 6 pairs of bands 20 to 200 cm⁻¹ apart. PBEsol's wavenumbers lie a mean 3.9% below r²SCAN+rVV10's, and it agrees on the order of 6 of 6 pairs of bands 20 to 200 cm⁻¹ apart.", "positions_Å": "Si3 7.63 1.47 13.68; Ge5 5.70 2.91 13.77; H74 7.64 0.59 14.88; H78 4.19 5.75 14.75; Si84 5.27 4.53 15.60; H87 3.95 3.83 15.89"}, "difference_spectrum": {"about": "r²SCAN+rVV10's harmonic spectrum of the moving groups alone, after the step less before, for a field along the normal, with Gaussian lines 20 cm⁻¹ wide at half height. These are its largest peaks above 990 cm⁻¹ that come from the bands given, each as the km/mol of one line of the same height. A band that only shifts makes a loss beside a gain, though one of the two can be too low or too weak to be listed. Gases aren't included. Nor are any groups that were held, whose intensities can change by as much or more, as an adsorbate screens or turns them.", "peaks": [{"per_cm": 2209, "mostly": "Si–H stretch of SiH₂ on Cl and Ge"}, {"per_cm": 2167, "mostly": "Si–H stretch of SiH on Ge and two Si"}, {"per_cm": 2148, "mostly": "Si–H stretch of SiH on Ge and two Si"}, {"per_cm": 2130, "mostly": "Si–H stretch of SiH on three Si"}, {"per_cm": 2021, "mostly": "Si–H stretch of SiH on Ge"}, {"per_cm": 1597, "mostly": "antisymmetric stretch of H on two Si"}], "held_groups": "By PBEsol's forces in fields of ±0.1 V/Å, and with each bond as a local mode, the held bonds' stretches' summed normal intensity goes from 9 to 10 km/mol for 1 Ge–H and from 43 to 38 km/mol for 8 Si–H."}, "run_times": ["r²SCAN+rVV10 relaxation in VASP, after a rough warm-up in PBEsol, 2 runs (85 to 87 atoms): 537 to 587 s each on 32 vCPUs (AMD EPYC).", "r²SCAN+rVV10 force constants and dipole derivatives by finite differences in VASP, after a rough warm-up in PBEsol, 5 runs (85 to 87 atoms): 1,076 to 5,761 s each on 32 vCPUs (AMD EPYC, Intel Xeon).", "r²SCAN+rVV10 forces in two fields along the normal in VASP, after a rough warm-up in PBEsol, 2 runs (85 to 87 atoms): 467 to 560 s each on 32 vCPUs (AMD EPYC, Intel Xeon).", "rev-vdW-DF2 relaxation in VASP, after a rough warm-up in PBEsol, 2 runs (85 to 87 atoms): 644 to 831 s each on 16 vCPUs (AMD EPYC).", "rev-vdW-DF2 force constants and dipole derivatives by finite differences in VASP, after a rough warm-up in PBEsol, 3 runs (85 to 87 atoms): 1,672 to 8,817 s each on 16 vCPUs (AMD EPYC, Intel Xeon).", "rev-vdW-DF2 forces in two fields along the normal in VASP, after a rough warm-up in PBEsol, 2 runs (85 to 87 atoms): 436 to 596 s each on 16 vCPUs (AMD EPYC).", "PBEsol relaxation in VASP, after a rough warm-up in PBEsol, 2 runs (85 to 87 atoms): 360 to 449 s each on 16 vCPUs (AMD EPYC).", "PBEsol force constants and dipole derivatives by finite differences in VASP, after a rough warm-up in PBEsol, 3 runs (85 to 87 atoms): 931 to 5,721 s each on 16 vCPUs (AMD EPYC).", "PBEsol Born charges by perturbation theory in VASP, after a rough warm-up in PBEsol, 2 runs (85 to 87 atoms): 2,012 to 2,498 s each on 16 vCPUs (AMD EPYC).", "PBEsol forces in two fields along the normal in VASP, after a rough warm-up in PBEsol, 2 runs (85 to 87 atoms): 308 to 373 s each on 16 vCPUs (AMD EPYC, Intel Xeon)."]}